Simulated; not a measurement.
{"series": "Ions by the loss of H from SbH₃₋ₙClₙ, in the gas", "what_changes": "the number of H ligands that Cl replaces, n", "about": "These values are gathered from the members' own records, and the series may have further members that aren't given here. A pair of members is compared in the methods that have both. The methods disagree on it if two put it in opposite orders, each by more than any stated margin, and it's otherwise too close to tell if one is within that margin. Signs are counted likewise. A percentage is null where the mean size is within the margin. Agreement between methods doesn't show that they're right.", "quantities": [{"quantity": "the threshold at 0 K of dissociative attachment, with the electron on what is lost, in eV", "methods_and_checks": ["A threshold is the least energy that an electron has to bring for the parts at rest, with no barrier or resonance calculated, and a negative one means that the step gives out energy. Single points in PySCF, in a triple-zeta basis with diffuse functions (quadruple zeta for CCSD(T)), on ωB97X-D3(BJ) structures, with a shared spin–orbit shift and, unless the value is vertical, zero-point energy. A member may never have been made. Each ion has the lowest form that any start reached. Other isomers weren't searched for, and may lie lower. Thresholds of attachment aren't checked against measurements."], "members": [{"member": "e⁻ + SbH3 → SbH2 + H⁻", "ωB97M-V": 2.01, "PBE0-D3(BJ)": 2.13, "r²SCAN-D4": 2.05, "B2GP-PLYP-D3(BJ)": 2.19, "CCSD(T)": 2.05}, {"member": "e⁻ + SbH2Cl → SbHCl + H⁻", "ωB97M-V": 1.91, "PBE0-D3(BJ)": 2.02, "r²SCAN-D4": 1.94, "B2GP-PLYP-D3(BJ)": 2.1, "CCSD(T)": 1.97}, {"member": "e⁻ + SbHCl2 → SbCl2 + H⁻", "ωB97M-V": 1.81, "PBE0-D3(BJ)": 1.91, "r²SCAN-D4": 1.83, "B2GP-PLYP-D3(BJ)": 2.0, "CCSD(T)": 1.89}], "agreement": {"margin": 0.05, "all methods": {"on_each_member's_sign": {"agree": 3, "disagree": 0}, "on_each_pair's_order": {"agree": 3, "disagree": 0}}, "PBE0-D3(BJ) against ωB97M-V": {"on_each_member's_sign": {"agree": 3, "disagree": 0}, "on_each_pair's_order": {"agree": 3, "disagree": 0}, "mean_difference": 0.11, "mean_absolute_difference_as_percent_of_the_mean_size": 5.8, "mean_absolute_difference_in_changes_between_members_as_percent_of_their_mean_size": 10.0}, "r²SCAN-D4 against ωB97M-V": {"on_each_member's_sign": {"agree": 3, "disagree": 0}, "on_each_pair's_order": {"agree": 3, "disagree": 0}, "mean_difference": 0.03, "mean_absolute_difference_as_percent_of_the_mean_size": 1.6, "mean_absolute_difference_in_changes_between_members_as_percent_of_their_mean_size": 10.0}, "B2GP-PLYP-D3(BJ) against ωB97M-V": {"on_each_member's_sign": {"agree": 3, "disagree": 0}, "on_each_pair's_order": {"agree": 3, "disagree": 0}, "mean_difference": 0.187, "mean_absolute_difference_as_percent_of_the_mean_size": 9.8, "mean_absolute_difference_in_changes_between_members_as_percent_of_their_mean_size": 5.0}, "CCSD(T) against ωB97M-V": {"on_each_member's_sign": {"agree": 3, "disagree": 0}, "on_each_pair's_order": {"agree": 3, "disagree": 0}, "mean_difference": 0.06, "mean_absolute_difference_as_percent_of_the_mean_size": 3.1, "mean_absolute_difference_in_changes_between_members_as_percent_of_their_mean_size": 20.0}}}, {"quantity": "the threshold at 0 K of dissociative ionisation, in eV", "methods_and_checks": ["A threshold is the least energy that an electron has to bring for the parts at rest, with no barrier or resonance calculated, and a negative one means that the step gives out energy. Single points in PySCF, in a triple-zeta basis with diffuse functions (quadruple zeta for CCSD(T)), on ωB97X-D3(BJ) structures, with a shared spin–orbit shift and, unless the value is vertical, zero-point energy. A member may never have been made. Each ion has the lowest form that any start reached. Other isomers weren't searched for, and may lie lower. The check that follows covers only the members that are marked as within it. On 16 measured thresholds of dissociative ionisation (of halomethanes, three hydrides and three carbonyls), ωB97M-V is off by a mean of 0.25 eV (2.1%), which passes the limit of 3% that was set beforehand, as do its trends."], "members": [{"member": "e⁻ + SbH3 → SbH2⁺ + H + 2 e⁻", "ωB97M-V": 11.41, "PBE0-D3(BJ)": 11.45, "r²SCAN-D4": 11.6, "B2GP-PLYP-D3(BJ)": 11.31, "CCSD(T)": 11.37}, {"member": "e⁻ + SbH2Cl → SbHCl⁺ + H + 2 e⁻", "ωB97M-V": 11.14, "PBE0-D3(BJ)": 11.11, "r²SCAN-D4": 11.19, "B2GP-PLYP-D3(BJ)": 11.04, "CCSD(T)": 11.12}, {"member": "e⁻ + SbHCl2 → SbCl2⁺ + H + 2 e⁻", "ωB97M-V": 10.9, "PBE0-D3(BJ)": 10.82, "r²SCAN-D4": 10.85, "B2GP-PLYP-D3(BJ)": 10.79, "CCSD(T)": 10.89}], "agreement": {"margin": 0.05, "all methods": {"on_each_member's_sign": {"agree": 3, "disagree": 0}, "on_each_pair's_order": {"agree": 3, "disagree": 0}}, "PBE0-D3(BJ) against ωB97M-V": {"on_each_member's_sign": {"agree": 3, "disagree": 0}, "on_each_pair's_order": {"agree": 3, "disagree": 0}, "mean_difference": -0.0233, "mean_absolute_difference_as_percent_of_the_mean_size": 0.4, "mean_absolute_difference_in_changes_between_members_as_percent_of_their_mean_size": 23.5}, "r²SCAN-D4 against ωB97M-V": {"on_each_member's_sign": {"agree": 3, "disagree": 0}, "on_each_pair's_order": {"agree": 3, "disagree": 0}, "mean_difference": 0.0633, "mean_absolute_difference_as_percent_of_the_mean_size": 0.9, "mean_absolute_difference_in_changes_between_members_as_percent_of_their_mean_size": 47.1}, "B2GP-PLYP-D3(BJ) against ωB97M-V": {"on_each_member's_sign": {"agree": 3, "disagree": 0}, "on_each_pair's_order": {"agree": 3, "disagree": 0}, "mean_difference": -0.103, "mean_absolute_difference_as_percent_of_the_mean_size": 0.9, "mean_absolute_difference_in_changes_between_members_as_percent_of_their_mean_size": 2.0}, "CCSD(T) against ωB97M-V": {"on_each_member's_sign": {"agree": 3, "disagree": 0}, "on_each_pair's_order": {"agree": 3, "disagree": 0}, "mean_difference": -0.0233, "mean_absolute_difference_as_percent_of_the_mean_size": 0.2, "mean_absolute_difference_in_changes_between_members_as_percent_of_their_mean_size": 5.9}}}, {"quantity": "the threshold at 0 K of dissociative attachment, with the electron on what remains, in eV", "methods_and_checks": ["A threshold is the least energy that an electron has to bring for the parts at rest, with no barrier or resonance calculated, and a negative one means that the step gives out energy. Single points in PySCF, in a triple-zeta basis with diffuse functions (quadruple zeta for CCSD(T)), on ωB97X-D3(BJ) structures, with a shared spin–orbit shift and, unless the value is vertical, zero-point energy. A member may never have been made. Each ion has the lowest form that any start reached. Other isomers weren't searched for, and may lie lower. Thresholds of attachment aren't checked against measurements."], "members": [{"member": "e⁻ + SbH3 → SbH2⁻ + H", "ωB97M-V": 1.46, "PBE0-D3(BJ)": 1.41, "r²SCAN-D4": 1.45, "B2GP-PLYP-D3(BJ)": 1.46, "CCSD(T)": 1.44}, {"member": "e⁻ + SbH2Cl → SbHCl⁻ + H", "ωB97M-V": 1.03, "PBE0-D3(BJ)": 1.02, "r²SCAN-D4": 1.08, "B2GP-PLYP-D3(BJ)": 1.03, "CCSD(T)": 1.04}, {"member": "e⁻ + SbHCl2 → SbCl2⁻ + H", "note": "The methods disagree on the spin of SbCl2⁻: the triplet is lower in PBE0-D3(BJ) and r²SCAN-D4, by up to 0.10 eV. The relaxed SbCl2⁻ is taken as the singlet in every method.", "ωB97M-V": 0.69, "PBE0-D3(BJ)": 0.71, "r²SCAN-D4": 0.78, "B2GP-PLYP-D3(BJ)": 0.68, "CCSD(T)": 0.72}], "agreement": {"margin": 0.05, "all methods": {"on_each_member's_sign": {"agree": 3, "disagree": 0}, "on_each_pair's_order": {"agree": 3, "disagree": 0}}, "PBE0-D3(BJ) against ωB97M-V": {"on_each_member's_sign": {"agree": 3, "disagree": 0}, "on_each_pair's_order": {"agree": 3, "disagree": 0}, "mean_difference": -0.0133, "mean_absolute_difference_as_percent_of_the_mean_size": 2.5, "mean_absolute_difference_in_changes_between_members_as_percent_of_their_mean_size": 9.1}, "r²SCAN-D4 against ωB97M-V": {"on_each_member's_sign": {"agree": 3, "disagree": 0}, "on_each_pair's_order": {"agree": 3, "disagree": 0}, "mean_difference": 0.0433, "mean_absolute_difference_as_percent_of_the_mean_size": 4.7, "mean_absolute_difference_in_changes_between_members_as_percent_of_their_mean_size": 13.0}, "B2GP-PLYP-D3(BJ) against ωB97M-V": {"on_each_member's_sign": {"agree": 3, "disagree": 0}, "on_each_pair's_order": {"agree": 3, "disagree": 0}, "mean_difference": -0.00333, "mean_absolute_difference_as_percent_of_the_mean_size": 0.3, "mean_absolute_difference_in_changes_between_members_as_percent_of_their_mean_size": 1.3}, "CCSD(T) against ωB97M-V": {"on_each_member's_sign": {"agree": 3, "disagree": 0}, "on_each_pair's_order": {"agree": 3, "disagree": 0}, "mean_difference": 0.00667, "mean_absolute_difference_as_percent_of_the_mean_size": 1.9, "mean_absolute_difference_in_changes_between_members_as_percent_of_their_mean_size": 6.5}}}]}